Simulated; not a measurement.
{"property": "hyperfine couplings of a paramagnetic defect, as ESR and ENDOR would see them", "host": "zinc-blende GaAs", "formula": "GaAs", "defect": "an interstitial As", "symbol": "As_i", "charge": 0, "spin_S": "1/2", "method": "Every coupling is calculated by DFT, and not measured, in the plane-wave PAW program VASP 6.6.1 (a patched build), with the tensors as in Szász, Hornos, Marsman and Gali (Phys. Rev. B 88, 075202). Each is under its method's name: the screened hybrid HSE06; DD-PBE0, an unscreened hybrid with a share of 1/ε∞ = 0.086 of exact exchange (with ε∞ from r²SCAN in our DFT code); the meta-GGA r²SCAN; or the GGA PBEsol. With less exact exchange a trapped carrier tends to spread further. The cell has 216 sites, on r²SCAN's lattice from our DFT code, with one mean-value k-point, a cutoff of 280 eV and the PAW files As_GW and Ga_GW. The starting structure and the spin came from an earlier search over sites, shapes and spins, in r²SCAN and HSE06 in our DFT code. HSE06 relaxed it at that spin, aiming at forces under 0.05 eV/Å. Each method was then made self-consistent at that one structure and spin, from HSE06's orbitals. To show the one k-point's error, which is probably smaller in the hybrids, PBEsol was also run on a 2×2×2 Monkhorst–Pack mesh. It leaves out the frozen core's polarisation at As and Ga. No quadrupole coupling is given for Ga, as the field gradient there depends too much on the PAW file or on spin–orbit coupling. The calculation is scalar-relativistic, with no spin–orbit coupling, and so has no g shift and no orbital term. It has no vibrations either. Nuclear spins, moments and abundances are from EasySpin's table, after Stone (IAEA INDC(NDS)-0658 and 0650).", "lab_check": "For nuclei other than transition-metal guests' own, the method passed its check against 73 measured couplings of 45 centres: HSE06's median error in a coupling's size was 7%, with 65 within 30%. DD-PBE0's was 7%, r²SCAN's 10% and PBEsol's 19%. HSE06's median error in 16 measured quadrupole couplings' sizes was 8%, and 58 of 71 centres had the point group of their source's model. Signs weren't checked, and many of the measured values were read from abstracts or from others' tables. Another 8 measured centres have no finished calculation.", "known_error": "In tests in HSE06 on a few centres, the largest coupling of the atom with the most spin changed by up to 7% in a cell twice as large (5 centres, in SiC, AlN, Si₃N₄ and HfO₂), by up to 3% with a higher cutoff and finer grids (9 centres), and by under 1% when relaxed further (10). In the first two of those tests, weaker couplings changed by up to 11% and 6%. All of those were at the Γ point. For five more centres in smaller cells of InGaZnO₄, In₂O₃ and ZnO, three of them at a mean-value point, the higher cutoff and finer grids changed none by over 4%. In narrower gaps the spin reaches further, and the errors are larger: for Se⁺ in Si, in PBEsol, 512 sites on a mesh changed the nearest Si's coupling by about 20%, and a weaker one by over a factor of two. Each PAW file was tested on a few small radicals or free ions, against all-electron X2C in PySCF in the same functional, with the coupling's operator by our own code. Each isotope below has VASP's error in a for the worst test with s-like spin, and for the worst with pure p or d spin, whose a comes from polarisation alone, where there was such a test. Those errors are percentages of the all-electron HSE06 value, and a positive one lies on the side away from zero. With p or d spin, much of r²SCAN's and PBEsol's difference from HSE06 in a is this error in the core's treatment, so b and the atoms' spins compare the functionals more fairly. The field gradients weren't tested in that way. Quadrupole couplings of B, Zn, Ga, Ge and In may be somewhat off. Searching 47 defects again, with three times the random moves, found a state that was over 0.1 eV lower at 5 of their 154 stable charges (3%), all in oxides.", "definitions": "Couplings are for H = S·A·I, with the state's whole spin S, and include the sign of the isotope's magnetic moment. The isotropic part a is the contact term. The axial part b is half of the dipolar principal value of largest size, so an axial tensor has a + 2b along its axis and a − b across it. At g = 2, 28.0 MHz splits a line by 1 mT. Vzz is the electric field gradient's principal value of largest size, and η is |Vxx − Vyy|/|Vzz|. In the methods other than HSE06, b and Vzz are from the principal values whose axes lie nearest to HSE06's. An atom's spin is the net spin, in electrons, of all the space that is nearer to it than to any other atom, so a vacancy's is shared among its neighbours. The parts by angular momentum are those within its PAW sphere, which misses much of a diffuse orbital and can take in some of a neighbour's. Places are in Å from the defect's middle. They and the axes are in the Cartesian frame of the primitive cell below. A small v is a vacancy.", "structure_in_HSE06": {"in_words": "One As lies between the sites, with 1 As at 2.38 Å and 3 Ga at 2.38 to 2.59 Å. One As lies between the sites, with 3 Ga at 2.35 to 2.73 Å and 2 As at 2.38 to 2.99 Å. A 4-fold site of As is empty, 1.21 Å from the As and 1.37 Å from the As. Those two atoms are 2.38 Å apart. A host's atom between the sites, with an empty site beside it, has sometimes just swung aside, with its bonds whole.", "atoms_as_element_x_y_z_spin": ["As 0.18 0.82 0.82 0.23", "As 0.15 -0.86 -0.86 0.40", "Ga -1.98 -1.58 -1.56 0.01", "Ga -1.92 1.61 1.61 0.01", "Ga 1.22 1.58 -1.43 0.01", "Ga 1.22 -1.43 1.58 0.01", "As -0.40 -2.94 -2.94 0.01", "As -0.37 2.98 2.98 0.00", "As 2.55 -2.84 0.05 0.03", "As 2.55 0.05 -2.84 0.03", "As 2.60 0.05 2.97 0.04", "As 2.60 2.97 0.05 0.04"]}, "spin_on_all_atoms_by_element": {"HSE06": {"As": 0.85, "Ga": 0.15}, "DD-PBE0": {"As": 0.82, "Ga": 0.18}, "r²SCAN": {"As": 0.85, "Ga": 0.15}, "PBEsol": {"As": 0.79, "Ga": 0.21}, "PBEsol on the mesh": {"As": 0.79, "Ga": 0.21}}, "isotopes": {"⁷⁵As": {"I": "3/2", "γ/2π_MHz/T": 7.315, "Q_barn": 0.314, "natural_abundance_percent": 100.0, "tests_on_radicals": {"with s-like spin": {"all_electron_a_in_HSE06_MHz": 1127, "VASP's_error_percent": {"HSE06": 2, "r²SCAN": -3, "PBEsol": 3}}, "with pure p spin": {"all_electron_a_in_HSE06_MHz": -25.0, "VASP's_error_percent": {"HSE06": 43, "r²SCAN": 218, "PBEsol": -30}}, "VASP's_error_in_b_in_HSE06_percent": 1}}, "⁶⁹Ga": {"I": "3/2", "γ/2π_MHz/T": 10.248, "Q_barn": 0.171, "natural_abundance_percent": 60.108, "tests_on_radicals": {"with s-like spin": {"all_electron_a_in_HSE06_MHz": 1783, "VASP's_error_percent": {"HSE06": 1, "r²SCAN": -4, "PBEsol": 1}}, "with pure p spin": {"all_electron_a_in_HSE06_MHz": -310, "VASP's_error_percent": {"HSE06": 6, "r²SCAN": 39, "PBEsol": 2}}, "VASP's_error_in_b_in_HSE06_percent": 3}}}, "about_the_shells": "No symmetry was imposed on the runs. The approximate point group has those of the crystal's operations that keep the nearby atoms within 0.07 Å (0.2 Å in a flexible network, if its bonds match), and the main spins and their couplings within 15%, in HSE06 or on a mesh if one was run. Spins and tensors are averaged over it, since the supercell and its k-point often have less symmetry than the defect. Where they split like nuclei by more than that, the group found is too low. A shell is the nuclei of one element that lie about as far from the defect's middle and whose principal values match within about 5% of the largest, by symmetry or by chance. Its values are their mean, and its place, neighbours and axis are those of one of them. Only the defect's own atoms, those with the most spin and the most strongly coupled are given, and none that lies nearly as close to the defect's image in the next cell. The values are for one frozen structure, whose spin can be gathered on fewer atoms than ESR finds. A real centre that hops or tunnels between like distortions shows their average, and one on another of the host's sites may differ.", "approximate_point_group": "Cs", "shells": [{"nucleus": "⁷⁵As", "count": 1, "role": "the defect's own and the one with the most spin in HSE06", "place_Å": "0.15 -0.86 -0.86", "neighbours": "3 Ga at 2.35 to 2.73 Å and 1 As at 2.38 Å", "spin_on_each_atom": {"HSE06": 0.402, "DD-PBE0": 0.37, "r²SCAN": 0.392, "PBEsol": 0.339, "PBEsol on the mesh": 0.339}, "spin_in_its_sphere_in_HSE06": {"s": 0.002, "p": 0.209, "d": 0.001}, "isotropic_a_MHz": {"HSE06": -38.5, "DD-PBE0": -48.4, "r²SCAN": -40.6, "PBEsol": -20.2, "PBEsol on the mesh": -22.9}, "axial_b_MHz": {"HSE06": 143, "DD-PBE0": 132, "r²SCAN": 141, "PBEsol": 120, "PBEsol on the mesh": 120}, "principal_values_in_HSE06_MHz": [247, -183, -180], "axis_of_b_in_HSE06": "0.00 -0.71 0.71", "quadrupole_coupling_eQVzz/h_MHz": {"HSE06": -157, "DD-PBE0": -147, "r²SCAN": -151, "PBEsol": -138, "PBEsol on the mesh": -136}, "η_in_HSE06": 0.12}, {"nucleus": "⁷⁵As", "count": 1, "role": "the defect's own", "place_Å": "0.18 0.82 0.82", "from_the_nearest_atom_with_the_most_spin_Å": 2.38, "neighbours": "1 As at 2.38 Å and 3 Ga at 2.38 to 2.59 Å", "spin_on_each_atom": {"HSE06": 0.23, "DD-PBE0": 0.218, "r²SCAN": 0.229, "PBEsol": 0.204, "PBEsol on the mesh": 0.204}, "spin_in_its_sphere_in_HSE06": {"s": 0.001, "p": 0.123}, "isotropic_a_MHz": {"HSE06": -24.2, "DD-PBE0": -30.7, "PBEsol": -12.8, "PBEsol on the mesh": -14.5}, "axial_b_MHz": {"HSE06": 87.8, "DD-PBE0": 82.3, "r²SCAN": 87.4, "PBEsol": 75.9, "PBEsol on the mesh": 76.3}, "principal_values_in_HSE06_MHz": [151, -116, -108], "axis_of_b_in_HSE06": "0.00 -0.71 0.71", "quadrupole_coupling_eQVzz/h_MHz": {"HSE06": -127, "DD-PBE0": -121, "r²SCAN": -123, "PBEsol": -115, "PBEsol on the mesh": -112}, "η_in_HSE06": 0.21}, {"nucleus": "⁷⁵As", "count": 2, "place_Å": "2.55 0.05 -2.84", "from_the_nearest_atom_with_the_most_spin_Å": 3.24, "neighbours": "4 Ga at 2.44 to 2.48 Å", "spin_on_each_atom": {"HSE06": 0.034, "DD-PBE0": 0.034, "r²SCAN": 0.034, "PBEsol": 0.035, "PBEsol on the mesh": 0.035}, "spin_in_its_sphere_in_HSE06": {"s": 0.006, "p": 0.015, "d": 0.001}, "isotropic_a_MHz": {"HSE06": 133, "DD-PBE0": 132, "r²SCAN": 136, "PBEsol": 135, "PBEsol on the mesh": 137}, "axial_b_MHz": {"HSE06": 10.8, "DD-PBE0": 10.8, "r²SCAN": 11.2, "PBEsol": 10.7, "PBEsol on the mesh": 10.7}, "principal_values_in_HSE06_MHz": [155, 123, 122], "axis_of_b_in_HSE06": "0.80 -0.37 -0.47", "quadrupole_coupling_eQVzz/h_MHz": {"HSE06": 11.6, "DD-PBE0": 11.2, "r²SCAN": 11.1, "PBEsol": 11.4, "PBEsol on the mesh": 14.0}, "η_in_HSE06": 0.72}, {"nucleus": "⁷⁵As", "count": 2, "place_Å": "2.60 0.05 2.97", "from_the_nearest_atom_with_the_most_spin_Å": 4.63, "neighbours": "4 Ga at 2.43 to 2.48 Å", "spin_on_each_atom": {"HSE06": 0.035, "DD-PBE0": 0.036, "r²SCAN": 0.036, "PBEsol": 0.037, "PBEsol on the mesh": 0.036}, "spin_in_its_sphere_in_HSE06": {"s": 0.005, "p": 0.017}, "isotropic_a_MHz": {"HSE06": 114, "DD-PBE0": 112, "r²SCAN": 116, "PBEsol": 114, "PBEsol on the mesh": 113}, "axial_b_MHz": {"HSE06": 11.8, "DD-PBE0": 12.0, "r²SCAN": 12.3, "PBEsol": 12.0, "PBEsol on the mesh": 11.9}, "principal_values_in_HSE06_MHz": [137, 102, 101], "axis_of_b_in_HSE06": "0.72 0.45 0.53", "quadrupole_coupling_eQVzz/h_MHz": {"PBEsol": 7.51, "PBEsol on the mesh": 11.0}, "η_in_HSE06": 0.94}, {"nucleus": "⁶⁹Ga", "count": 2, "place_Å": "1.22 -1.43 1.58", "from_the_nearest_atom_with_the_most_spin_Å": 2.72, "neighbours": "5 As at 2.44 to 2.72 Å", "spin_on_each_atom": {"HSE06": 0.012, "DD-PBE0": 0.017, "r²SCAN": 0.009, "PBEsol": 0.022, "PBEsol on the mesh": 0.022}, "spin_in_its_sphere_in_HSE06": {"s": -0.006, "p": -0.016, "d": 0.022}, "isotropic_a_MHz": {"HSE06": -85.9, "DD-PBE0": -59.1, "r²SCAN": -77.3, "PBEsol": -36.7, "PBEsol on the mesh": -36.4}, "axial_b_MHz": {"HSE06": -3.55, "DD-PBE0": -2.59, "r²SCAN": -3.64, "PBEsol": -1.94, "PBEsol on the mesh": -2.0}, "principal_values_in_HSE06_MHz": [-93.0, -82.8, -81.8], "axis_of_b_in_HSE06": "0.41 -0.43 0.81"}, {"nucleus": "⁶⁹Ga", "count": 1, "place_Å": "-1.98 -1.58 -1.57", "from_the_nearest_atom_with_the_most_spin_Å": 2.35, "neighbours": "4 As at 2.35 to 2.50 Å", "spin_on_each_atom": {"HSE06": 0.012, "DD-PBE0": 0.013, "r²SCAN": 0.009, "PBEsol": 0.015, "PBEsol on the mesh": 0.015}, "spin_in_its_sphere_in_HSE06": {"s": -0.003, "p": -0.007, "d": 0.011}, "isotropic_a_MHz": {"HSE06": -48.7, "DD-PBE0": -41.3, "r²SCAN": -38.5, "PBEsol": -35.0, "PBEsol on the mesh": -35.6}, "axial_b_MHz": {"HSE06": -1.82, "DD-PBE0": -1.58, "r²SCAN": -1.97, "PBEsol": -1.42, "PBEsol on the mesh": -1.45}, "principal_values_in_HSE06_MHz": [-52.4, -47.2, -46.6], "axis_of_b_in_HSE06": "0.41 0.64 0.64"}, {"nucleus": "⁶⁹Ga", "count": 2, "place_Å": "3.97 -4.24 1.46", "from_the_nearest_atom_with_the_most_spin_Å": 5.6, "neighbours": "4 As at 2.44 to 2.46 Å", "spin_on_each_atom": {"HSE06": 0.014, "DD-PBE0": 0.015, "r²SCAN": 0.015, "PBEsol": 0.015, "PBEsol on the mesh": 0.015}, "spin_in_its_sphere_in_HSE06": {"s": 0.002, "p": 0.009, "d": 0.001}, "isotropic_a_MHz": {"HSE06": 32.0, "DD-PBE0": 33.9, "r²SCAN": 35.1, "PBEsol": 35.2, "PBEsol on the mesh": 34.9}, "axial_b_MHz": {"HSE06": 3.93, "DD-PBE0": 3.99, "r²SCAN": 4.23, "PBEsol": 4.01, "PBEsol on the mesh": 4.07}, "principal_values_in_HSE06_MHz": [39.9, 28.3, 27.9], "axis_of_b_in_HSE06": "0.49 -0.59 0.64"}, {"nucleus": "⁷⁵As", "count": 2, "place_Å": "-3.24 0.05 -2.84", "from_the_nearest_atom_with_the_most_spin_Å": 4.03, "neighbours": "4 Ga at 2.42 to 2.46 Å", "spin_on_each_atom": {"HSE06": 0.011, "DD-PBE0": 0.011, "r²SCAN": 0.011, "PBEsol": 0.011, "PBEsol on the mesh": 0.011}, "spin_in_its_sphere_in_HSE06": {"s": 0.001, "p": 0.005}, "isotropic_a_MHz": {"HSE06": 32.6, "DD-PBE0": 33.3, "r²SCAN": 34.6, "PBEsol": 35.7, "PBEsol on the mesh": 36.2}, "axial_b_MHz": {"HSE06": 3.58, "DD-PBE0": 3.65, "r²SCAN": 3.93, "PBEsol": 3.68, "PBEsol on the mesh": 3.64}, "principal_values_in_HSE06_MHz": [39.7, 29.0, 28.9], "axis_of_b_in_HSE06": "0.76 -0.44 0.48", "quadrupole_coupling_eQVzz/h_MHz": {"HSE06": -13.2, "DD-PBE0": -13.3, "r²SCAN": -13.1, "PBEsol": -12.9, "PBEsol on the mesh": -11.2}, "η_in_HSE06": 0.87}], "agreement_between_methods": {"about": "Each is against HSE06. The overlap is 1 − Σ|s − s′|/Σ(|s| + |s′|) over all atoms, and is 1 where their spins are the same. The counts and the mean are over the shells above that have a principal value of 5 MHz or more in HSE06, and the mean is of the changes' sizes, in the principal value whose axis lies nearest to that of HSE06's largest.", "DD-PBE0": {"overlap_of_the_atoms'_spins": 0.96, "shells_with_the_same_sign_of_a": "8 of 8", "same_strongest_shell": true, "mean_change_in_the_largest_principal_value_percent": 10}, "r²SCAN": {"overlap_of_the_atoms'_spins": 0.98, "shells_with_the_same_sign_of_a": "8 of 8", "same_strongest_shell": true, "mean_change_in_the_largest_principal_value_percent": 7}, "PBEsol": {"overlap_of_the_atoms'_spins": 0.91, "shells_with_the_same_sign_of_a": "8 of 8", "same_strongest_shell": true, "mean_change_in_the_largest_principal_value_percent": 15}}, "host_crystal": {"space_group": "F-43m", "primitive_cell_Å": ["2.8340 -2.8341 0.0000", "-2.8340 0.0000 -2.8340", "2.8340 2.8341 0.0000"], "supercell_matrix": [[3, 6, 3], [3, 0, 3], [3, 0, -3]], "nearest_image_Å": 17}, "run_times": ["a rough start in PBEsol or PBEsol+U, an HSE06 relaxation, and the couplings in HSE06 and then in the three other methods, and in PBEsol on a mesh, in VASP (217 atoms): 5,773 s on 32 vCPUs (AMD EPYC)."]}